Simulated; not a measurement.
{"formula": "Rb2Pu2O7", "space_group": "P2_1/c", "property": "orbital make-up of the electronic states", "method": {"name": "r²SCAN+U (U = 1 eV on Pu), with Löwdin's projections of the states", "program": "dft", "known_error": "We haven't tested it with a U on an f shell, and without a U another choice of orbitals often changes a share by 10 to 60% of itself, and typically moves a centre by 0.1 eV, or by 0.3 for an early metal's d and 0.7 for a metal's p."}, "notes": ["The DFT code projects the states on free atoms' orbitals, made orthogonal by Löwdin's method, and our own script averages over energy, so counts and shares are approximate.", "A shell's centre is the mean energy of the middle 80% of its filled states, over all its element's atoms, and its marks are the means around their 10% and 90% points. Its count includes its share of the bonds, so a formally empty shell has one too.", "What a shell has below the lowest energy that is counted, as in the 2s bands of N, O and F, is left out, so its count can be short.", "Energies are from the valence-band top, and states are counted down to −12 eV, or −17 for Rb 4p. A shell may have gaps between its marks, so its centre is a mean and needn't be a level. Weight in a distant band can pull a mark far out, and the centre too.", "The U lowers the filled states of the shell that it acts on and raises the empty ones, so these figures depend on its size.", "In reality the 5f states of Pu are much changed by spin–orbit coupling and by correlation, which are left out, so their figures are only a rough guide.", "The shares of the highest filled and the lowest empty state are means over any states that are degenerate with them. Those within 0.3 eV can differ, since a flatter band nearby can outweigh that state.", "The rest of the states lies in shells that aren't named, such as most elements' outer s, or in no orbital, as between the atoms. Most metals' empty p shells aren't projected on, so their neighbours' counts and shares take in part of that weight.", "The d shell of Pu is wide enough to take in part of the neighbours' states, so its weight in the filled states can be too high.", "These states are calculated without spin–orbit coupling, which would split Rb 4p.", "The remaining notes are on the crystal's structure and ground state.", "r²SCAN+U can choose the wrong magnetic order, or give one to a crystal that really has none."], "caution": "The crystal's structure or ground state is in some doubt; see the notes after the results.", "structure": {"cell": {"a": 7.203, "b": 8.005, "c": 6.981, "beta": 108.99}, "sites": [["Rb", "4e", 0.4969, 0.1262, 0.2207], ["Pu", "4e", 0.0113, 0.6182, 0.7805], ["O", "2a", 0, 0, 0], ["O", "4e", 0.0296, 0.6417, 0.1133], ["O", "4e", 0.2554, 0.1361, 0.8084], ["O", "4e", 0.2785, 0.6053, 0.8699]], "relaxed_in": "r²SCAN+U (U = 1 eV on Pu)", "starting_structure": "a guess, made by putting other elements into another crystal's structure, and relaxing or resizing it with learned potentials"}, "values": {"filled_shells": {"Rb 4p": {"electrons_per_atom": 5.9, "centre_eV": -9.58, "lower_mark_eV": -9.9, "upper_mark_eV": -9.3}, "Pu 6d": {"electrons_per_atom": 1.6, "centre_eV": -3.55, "lower_mark_eV": -4.3, "upper_mark_eV": -2.1}, "Pu 5f": {"electrons_per_atom": 4.7, "centre_eV": -2.07, "lower_mark_eV": -3.3, "upper_mark_eV": -0.5}, "O 2p": {"electrons_per_atom": 4.5, "centre_eV": -2.68, "lower_mark_eV": -4.1, "upper_mark_eV": -0.7}}, "shares_within_0.3_eV_of_the_valence_band_top_percent": {"O 2p": 52, "Pu 5f": 43, "Pu 6d": 1, "the rest": 4}, "shares_within_0.3_eV_of_the_conduction_band_bottom_percent": {"Pu 5f": 86, "O 2p": 11, "Pu 6d": 1, "the rest": 2}, "shares_of_the_highest_filled_state_percent": {"O 2p": 52, "Pu 5f": 43, "Pu 6d": 1, "the rest": 3}, "shares_of_the_lowest_empty_state_percent": {"Pu 5f": 92, "O 2p": 6, "Pu 6d": 1, "the rest": 1}}, "ground_state": {"method": "r²SCAN+U", "program": "dft", "energy_above_hull_meV_per_atom": 17, "magnetic_order": "antiferromagnetic"}, "notes_on_the_results": {"notes": ["The highest energy at which Rb 4p holds most of the states is −9.33 eV, and the next band begins 4.85 eV above that.", "The remaining notes are on the crystal's structure and ground state.", "The crystal lies 17 meV per atom above another structure of this formula, one built by analogy with a form of Rb₂U₂O₇, in space group P-1.", "The ground state's moments on plutonium are the spins alone, without the orbital moments that spin–orbit coupling brings. The real moments on plutonium, and their order, may be quite different, or they may vanish.", "The electrons with a U may settle in several states, and this is the lowest that a search found in this cell."]}, "run_times": {"this_property": ["r²SCAN+U single point with density of states (44 atoms, 36 k-points, 288-point k-mesh for the density of states, spin-polarised): 7.4 min on 16 vCPUs (AMD EPYC)."]}}